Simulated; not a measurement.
{"title": "Solution and diffusion of S in amorphous Ti₄₂Si₈N₅₀", "host": "amorphous Ti₄₂Si₈N₅₀", "guest": "S", "method": "Plane-wave PAW DFT in VASP 6.6.1, as means over periodic cells of 100 to 120 atoms that learned potentials quenched. The learned potential PET-MAD-S 1.6 mapped the guest's sites and hops. r²SCAN chose among them, and relaxed the lowest site and the highest saddle. PBEsol and RPBE are single points on those structures, scaled to their own volumes of the host, and may themselves prefer others. The searches, relaxations and vibrations used 400 eV, the k-point (¼, ¼, ¼), Gaussian smearing of 0.15 eV and, for most elements, cheaper PAW files. The final single points used 500 eV, a shifted 2×2×2 mesh and smearing of 0.1 eV, extrapolated to none, with the files N_GW_new, Si, S_h, Ti_sv. Atoms were moved without spin. r²SCAN's final run was repeated from starting moments for the glass alone, and for another structure if that or a rough test of its own gained over 0.01 eV. The lower counts, and the other methods have no spin. r²SCAN favours moments, so a few μB in a cell needn't mean that the real glass is magnetic. The potential's own forces on the glass alone were subtracted from it, and we added weak springs against the glass's rearrangements, which it puts too low. Sites and tops were ranked by DFT's single points, less the potential's estimate of their further relaxation, and it also chose the steps of DFT's relaxations. The highest saddle was converged on DFT's forces, has a negative curvature along its mode, and was relaxed to both sides. The energies of the other sites and tops are r²SCAN's single points at structures that the potential relaxed, and so are too high, and can lie over the converged saddle. The chain's neighbours and jumps are all the potential's, and its sample of places is spread evenly over the potential's ranking.", "lab_check": "This sort of case hasn't been checked against measurements. For H in metallic glasses, the same calculation mostly gave barriers that were too high, by 30 to 80%, and too low a D.", "known_errors": "Six cells with H, O or F were repeated in r²SCAN in four ways: on a 3×3×3 mesh, at 600 eV with more exact PAW files, relaxed on the final settings, and in a second program (our DFT code). The activation energy of diffusion moved by at most 0.08 eV or 6%, and the solution energy by at most 0.03 eV or 14% for H, and 0.11 eV or 3% for O and F. The search can err by more. A harder map, from another seed, changed neither energy in three cells with H. In six with O or F it left the solution energy alone, and changed the activation energy by −7 to +3%, or once by −13% through a fall of the glass's own. In three with Cl it moved the solution energy by −0.9 to +0.2 eV (up to 70%), and the activation energy by −8 to +39%. Relaxing four more sites in DFT gave a lower total energy in 2 of 12 cells with O or F, by 8 and 24% of the activation energy, perhaps through falls of the glass's own. No other guest had these tests. They came before a further search, with the guest in each host atom's place, which a cell names if it had it. Between the cells of one glass, the activation energy of diffusion has a standard deviation of about 15%. The solution energy's is 0.06 eV for H in alloys and 0.2 eV in nitrides and carbides (of a typical 0.4 eV), 0.2 to 0.3 eV for N, O and F (about 10%), 0.3 to 0.4 eV for B, C and Cl (35 to 50%), and 0.2, 0.45 and 0.7 eV for He, S and Ar (about 20%). Br's is 0.7 eV, as large as its typical value. A smaller difference between two hosts may be chance.", "the_host": {"cells": "3 periodic cells with no surface, chosen from four or five for a low energy and no strong Bragg peak, though so small a cell can be partly ordered or demixed. Learned potentials quenched them from the melt (NEP89, under 1 GPa, at about 100 and 400 K/ps; PET-MAD-S 1.6 at about 200 K/ps), with springs to keep hot anions from pairing. The learned PET-MAD-S 1.6 annealed each briefly and kept whichever of 560 or more local disturbances, swaps of unlike atoms among them, lowered it, and r²SCAN relaxed it to about zero stress, in our DFT code, which also gave its density and modulus. Such a glass can still settle further, and a deposited film can be more porous, less pure or crystalline.", "atoms_in_a_cell": {"N": 60, "Si": 10, "Ti": 50}, "density_g_cm3": 4.37, "rough_bulk_modulus_GPa": 180.0, "N_within_2.2_Å_of_a_Si_by_cell": [3.3, 2.3, 3.1]}, "definitions": "The guest is one added, neutral atom in a cell of fixed size. No atom is taken out, so a slow reaction with the film could end lower. Its solution energy is that of the lowest site found, over the glass and one atom's share of triplet S₂ gas, in the same method. The activation energy of permeation is that of the highest saddle on the lowest chain of hops found that repeats without end, in whichever direction is easiest, from the same zero, and can be negative. That of diffusion is the difference of the two. Both are for a dilute guest that has found the lowest site, with no pores, surfaces or other guests, and none of the three includes vibrations. A chain restores the glass once in each period, so any easier way that leaves it changed, as by trading places with its atoms, is missed. Sites at which the potential shows that the glass has had a fall of its own aren't used. Where DFT still finds that the glass's moves at the site or the saddle lower it without the guest, that energy counts from the lower glass. The guest's own damage can hide such a fall, and none is taken out of the total energies of the chain and the other places. Vibrations are the guest's own, harmonic, with the host held, and at the saddle the two highest count. All three can be real there, since the unstable mode also moves the host. A zero-point term is to be added to its energy. D can be off by several orders of magnitude, and by most when cold. It's the chain's mean squared jump times the quantum harmonic rate from the lowest site over the highest saddle, with no tunnelling, no other sites filled and no other saddles. Its mean over the cells is geometric. A partial volume comes from the rise in pressure and the host's rough bulk modulus, and so does the estimated change at a relaxed volume, which isn't included in any value. Neighbours are at most 15% farther than the nearest atom, or 28% once each distance is divided by the sum of the two covalent radii. atoms_near gives the x, y and z from the guest, in Å, of the atoms within 3.4 Å. Charges are Bader's.", "means_over_the_cells": {"solution_energy_eV": {"r²SCAN": -2.79, "PBEsol": -3.04, "RPBE": -2.12}, "activation_energy_of_permeation_eV": {"r²SCAN": 1.04, "PBEsol": 0.7, "RPBE": 1.38}, "activation_energy_of_diffusion_eV": {"r²SCAN": 3.83, "PBEsol": 3.73, "RPBE": 3.5}, "zero-point_terms_eV": {"r²SCAN": {"solution_energy": 0.03, "activation_energy_of_permeation": 0.02, "activation_energy_of_diffusion": -0.01}}, "log10_of_D_in_m²_per_s": {"25 °C": {"r²SCAN": -71.3, "PBEsol": -69.7, "RPBE": -65.9, "spread": 5.5}, "100 °C": {"r²SCAN": -58.3, "PBEsol": -57.1, "RPBE": -54.0, "spread": 4.4}, "400 °C": {"r²SCAN": -35.3, "PBEsol": -34.6, "RPBE": -32.9, "spread": 2.4}}, "log10_of_the_ideal_gas's_pressure_in_bar_that_half_fills_the_lowest_site": {"25 °C": {"r²SCAN": -83.5, "PBEsol": -92.0, "RPBE": -61.0, "spread": 31.0}, "100 °C": {"r²SCAN": -64.8, "PBEsol": -71.5, "RPBE": -46.8, "spread": 24.7}, "400 °C": {"r²SCAN": -31.6, "PBEsol": -35.4, "RPBE": -21.6, "spread": 13.7}}}, "methods_agree_on_the_sign_of": {"solution_energy": true, "activation_energy_of_permeation": true}, "methods'_spread_as_a_%_of_the_activation_energy_of_diffusion": 8, "by_cell": {"cell 1": {"search": "On the potential, 220 starts, 100 shakes of the lower sites and 649 rough paths gave sites at 104 places over 1 Å apart, and 24 saddles. No saddles were found to join 11 of the paths that were refined, which count by their highest points. Of its 211 minima, 4 weren't used, as the glass there had made a move that, on the potential, also lowers it without the guest. In its further search for the lowest site, 1619 starts had the guest in a host atom's place, and that atom in a hole beside it.", "solution_energy_eV": {"r²SCAN": -2.67, "PBEsol": -2.88, "RPBE": -1.97}, "activation_energy_of_permeation_eV": {"r²SCAN": 2.24, "PBEsol": 2.06, "RPBE": 2.67}, "activation_energy_of_diffusion_eV": {"r²SCAN": 4.9, "PBEsol": 4.94, "RPBE": 4.64}, "r²SCAN": {"lowest_site": {"neighbours_Å": "Ti 2.35, Ti 2.40, Ti 2.46, Ti 2.48, Si 2.61", "charge_e": -1.16, "cell's_moment_μB": {"with_the_guest": 0.0, "glass_alone": 0.83}, "wavenumbers_per_cm": "254, 326, 368", "partial_volume_Å³": 4.7, "estimated_change_at_a_relaxed_volume_eV": -0.02, "host's_largest_move_Å": "N 3.14", "without_the_guest": "the glass relaxes to another state, at -0.08 eV on the searches' settings", "atoms_near": "Ti -1.94 0.85 -1.01; Ti 1.25 -0.06 2.05; Ti 0.29 2.40 0.48; Ti -1.57 0.02 1.92; Si 0.31 -2.59 -0.02; N 0.59 -2.09 -1.69; N 1.62 -2.12 1.12; N 0.23 1.71 2.38; N -2.89 -0.45 0.31; N -1.11 -2.53 1.17; N -0.86 2.70 -1.06; N 1.98 2.28 -0.60; N -1.79 -0.27 -2.62; N 1.42 0.79 -2.91; Si -2.57 -2.12 0.27"}, "highest_saddle": {"neighbours_Å": "Ti 2.36, Ti 2.54, N 2.55, Ti 2.56, N 2.64, Ti 2.67, Ti 2.74, Ti 2.98", "charge_e": -1.05, "cell's_moment_μB": {"with_the_guest": 0.0, "glass_alone": 0.0}, "wavenumbers_per_cm": "234, 260, 380", "partial_volume_Å³": 8.6, "estimated_change_at_a_relaxed_volume_eV": -0.04, "host's_largest_move_Å": "N 1.26", "without_the_guest": "the glass relaxes back", "atoms_near": "Ti -2.07 -0.03 1.12; Ti -0.06 0.80 -2.41; N -1.69 1.91 0.15; Ti 1.00 0.95 2.16; N -0.24 -1.34 -2.26; Ti -0.24 -2.57 -0.70; N -0.77 0.06 2.63; Ti -0.08 2.74 -0.20; N 2.02 0.47 -1.81; N 2.28 -0.78 1.60; Si 1.51 -1.16 -2.20; N 1.67 2.26 0.76; Ti 2.91 0.64 -0.04; N -1.76 -2.48 0.72; N 1.94 -2.27 -1.01; Si 2.18 -2.26 0.70; Ti -2.52 -0.70 -1.90"}, "total_energies_over_the_lowest_site's_on_the_searches'_settings_eV": {"an_even_sample_of_the_places": [["4 Ti", 2.18], ["1 Si, 5 Ti", 2.66], ["5 Ti", 3.07], ["6 Ti", 3.68], ["1 N, 5 Ti", 3.88], ["1 N, 1 Si, 2 Ti", 5.04], ["1 N, 5 Ti", 5.26], ["1 N, 1 Si, 3 Ti", 5.49], ["1 N, 5 Ti", 5.95], ["1 N, 2 Si, 2 Ti", 6.61]], "one_period_of_the_chain": [{"from": "3 N, 5 Ti", "site_eV": 2.05, "jump_Å": 2.4, "through": "1 N, 5 Ti", "converged_saddle_eV": 4.96}, {"from": "6 Ti", "site_eV": 3.68, "jump_Å": 1.1, "through": "5 Ti", "top_eV": 4.08}, {"from": "5 Ti", "site_eV": 4.17, "jump_Å": 0.4, "through": "1 N, 5 Ti", "top_eV": 4.39}, {"from": "2 N, 5 Ti", "site_eV": 4.29, "jump_Å": 0.2, "through": "2 N, 5 Ti", "top_eV": 4.31}, {"from": "1 N, 5 Ti", "site_eV": 3.96, "jump_Å": 0.7, "through": "2 N, 4 Ti", "rough_path's_top_eV": 4.56}, {"from": "2 N, 4 Ti", "site_eV": 4.55, "jump_Å": 2.5, "through": "1 N, 4 Ti", "top_eV": 5.0}, {"from": "1 Si, 5 Ti", "site_eV": 2.66, "jump_Å": 2.9, "through": "1 N, 5 Ti", "rough_path's_top_eV": 3.62}, {"from": "1 N, 7 Ti", "site_eV": 2.43, "jump_Å": 1.9, "saddle": "none on the potential"}, {"from": "1 N, 5 Ti", "site_eV": 5.11, "jump_Å": 2.0, "through": "1 N, 5 Ti", "converged_saddle_eV": 4.86}, {"from": "4 Ti", "site_eV": 2.22, "jump_Å": 3.1, "through": "1 N, 3 Ti", "rough_path's_top_eV": 4.86}, {"from": "1 N, 6 Ti", "site_eV": 2.46, "jump_Å": 0.8, "saddle": "none on the potential"}]}}}, "cell 2": {"search": "On the potential, 220 starts, 100 shakes of the lower sites and 452 rough paths gave sites at 104 places over 1 Å apart, and 36 saddles. No saddles were found to join 19 of the paths that were refined, which count by their highest points. In its further search for the lowest site, 1561 starts had the guest in a host atom's place, and that atom in a hole beside it.", "solution_energy_eV": {"r²SCAN": -2.66, "PBEsol": -3.08, "RPBE": -2.12}, "activation_energy_of_permeation_eV": {"r²SCAN": 0.55, "PBEsol": -0.11, "RPBE": 0.75}, "activation_energy_of_diffusion_eV": {"r²SCAN": 3.2, "PBEsol": 2.96, "RPBE": 2.87}, "r²SCAN": {"lowest_site": {"neighbours_Å": "Si 2.19, Ti 2.31, Ti 2.56", "charge_e": -1.16, "cell's_moment_μB": {"with_the_guest": 0.0, "glass_alone": 0.0}, "wavenumbers_per_cm": "247, 255, 390", "partial_volume_Å³": 4.5, "estimated_change_at_a_relaxed_volume_eV": -0.01, "host's_largest_move_Å": "Si 3.01", "without_the_guest": "the glass relaxes to another state, at +0.43 eV on the searches' settings", "atoms_near": "Si 1.24 -0.50 1.73; Ti -2.28 -0.33 -0.23; Ti 0.09 -2.08 -1.49; N 1.52 2.33 0.39; N 2.14 -1.55 -1.28; Ti 1.68 0.09 -2.69; Si 3.06 -0.84 0.07; N -0.11 -0.82 -3.09; N -2.92 1.20 0.79; N -2.57 -1.52 1.30; N -1.97 -2.20 -1.44; N 0.67 1.84 -2.65; N -2.48 0.47 -2.12"}, "highest_saddle": {"neighbours_Å": "N 2.07, Si 2.14, Ti 2.29, Ti 2.55", "charge_e": -1.01, "cell's_moment_μB": {"with_the_guest": 0.0, "glass_alone": 0.0}, "wavenumbers_per_cm": "131, 306, 384", "partial_volume_Å³": 9.3, "estimated_change_at_a_relaxed_volume_eV": -0.04, "host's_largest_move_Å": "N 2.71", "without_the_guest": "the glass relaxes to another state, at +0.99 eV on the searches' settings", "atoms_near": "N -0.72 1.93 0.17; Si 1.90 -0.26 0.97; Ti -1.27 -1.49 1.17; Ti 0.25 0.10 -2.53; N 1.88 0.97 -1.83; N -1.88 0.16 2.14; N 0.96 -1.73 -2.06; Si -1.48 1.81 1.67; N 2.40 1.40 1.34; N -0.93 -2.99 -0.25; Ti 1.13 -3.00 -0.49; Ti 2.83 -0.90 -1.51"}, "total_energies_over_the_lowest_site's_on_the_searches'_settings_eV": {"an_even_sample_of_the_places": [["2 Si, 3 Ti", 0.93], ["1 Si, 5 Ti", 2.76], ["2 Si, 1 Ti", 2.61], ["2 Si, 2 Ti", 3.04], ["3 Si, 1 Ti", 3.46], ["1 N, 3 Ti", 4.35], ["1 N, 2 Si, 4 Ti", 5.04], ["1 N, 4 Ti", 5.88], ["1 N, 1 Si, 4 Ti", 6.01], ["1 N, 5 Ti", 6.66]], "one_period_of_the_chain": [{"from": "1 N, 5 Ti", "site_eV": 2.17, "jump_Å": 2.3, "through": "1 N, 1 Si, 2 Ti", "converged_saddle_eV": 3.13}, {"from": "1 Si, 2 Ti", "site_eV": 3.36, "jump_Å": 1.4, "through": "1 Si, 2 Ti", "top_eV": 3.49}, {"from": "1 Si, 2 Ti", "site_eV": 2.89, "jump_Å": 0.1, "through": "1 Si, 2 Ti", "top_eV": 3.0}, {"from": "1 Si, 2 Ti", "site_eV": 2.97, "jump_Å": 0.4, "through": "1 Si, 2 Ti", "rough_path's_top_eV": 3.12}, {"from": "1 Si, 2 Ti", "site_eV": 1.27, "jump_Å": 2.6, "through": "2 Si, 3 Ti", "rough_path's_top_eV": 2.5}, {"from": "2 Si, 1 Ti", "site_eV": 1.31, "jump_Å": 0.2, "through": "2 Si, 1 Ti", "top_eV": 1.85}, {"from": "2 Si, 1 Ti", "site_eV": 1.21, "jump_Å": 1.2, "through": "2 Si, 4 Ti", "top_eV": 1.4}, {"from": "1 Si, 3 Ti", "site_eV": 0.94, "jump_Å": 3.6, "through": "1 N, 1 Si, 2 Ti", "rough_path's_top_eV": 2.31}, {"from": "2 Si, 3 Ti", "site_eV": 1.55, "jump_Å": 0.2, "through": "1 Si, 3 Ti", "top_eV": 1.63}, {"from": "1 Si, 4 Ti", "site_eV": 1.15, "jump_Å": 0.3, "through": "1 Si, 3 Ti", "top_eV": 2.41}, {"from": "1 Si, 3 Ti", "site_eV": 1.1, "jump_Å": 0.2, "through": "2 Si, 4 Ti", "top_eV": 1.51}, {"from": "2 Si, 4 Ti", "site_eV": 1.48, "jump_Å": 0.1, "saddle": "none on the potential"}, {"from": "2 Si, 3 Ti", "site_eV": 1.77, "jump_Å": 3.4, "through": "2 Si, 4 Ti", "rough_path's_top_eV": 2.97}]}}}, "cell 3": {"search": "On the potential, 220 starts, 100 shakes of the lower sites and 337 rough paths gave sites at 91 places over 1 Å apart, and 15 saddles. No saddles were found to join 4 of the paths that were refined, which count by their highest points. In its further search for the lowest site, 1587 starts had the guest in a host atom's place, and that atom in a hole beside it.", "solution_energy_eV": {"r²SCAN": -3.04, "PBEsol": -3.16, "RPBE": -2.27}, "activation_energy_of_permeation_eV": {"r²SCAN": 0.34, "PBEsol": 0.14, "RPBE": 0.73}, "activation_energy_of_diffusion_eV": {"r²SCAN": 3.38, "PBEsol": 3.3, "RPBE": 3.0}, "r²SCAN": {"lowest_site": {"neighbours_Å": "Ti 2.37, Ti 2.48, Ti 2.53, Ti 2.57", "charge_e": -1.24, "cell's_moment_μB": {"with_the_guest": 0.0, "glass_alone": 0.0}, "wavenumbers_per_cm": "195, 257, 364", "partial_volume_Å³": 9.4, "estimated_change_at_a_relaxed_volume_eV": -0.05, "host's_largest_move_Å": "N 2.31", "without_the_guest": "the glass relaxes to another state, at +0.37 eV on the searches' settings", "atoms_near": "Ti 0.78 1.84 1.28; Ti -1.11 -1.29 -1.80; Ti 2.45 0.10 -0.62; Ti -0.33 1.86 -1.75; N 0.69 -2.12 -2.05; Ti 0.68 -2.96 -0.13; N 1.71 1.52 -2.01; N -1.43 -0.94 2.55; N -1.35 -2.75 -0.31; N 1.31 0.00 2.96; N -1.22 2.01 2.28; N 0.47 3.25 -0.25; N 2.78 1.65 0.73; N -0.93 0.42 -3.17; N 2.54 -2.18 0.13"}, "highest_saddle": {"neighbours_Å": "Ti 2.15, Ti 2.33, Ti 2.52", "charge_e": -1.15, "cell's_moment_μB": {"with_the_guest": 0.0, "glass_alone": 0.0}, "wavenumbers_per_cm": "103, 313, 440", "partial_volume_Å³": 17.0, "estimated_change_at_a_relaxed_volume_eV": -0.14, "host's_largest_move_Å": "N 1.39", "without_the_guest": "the glass relaxes back", "atoms_near": "Ti 1.66 1.34 0.27; Ti -0.33 0.12 -2.30; Ti -2.42 0.70 0.21; N -1.95 -1.24 1.11; Si -0.87 -0.82 2.45; N -2.17 -0.27 -1.76; N 0.77 -1.35 2.42; N 0.48 -1.86 -2.17; Ti -1.65 -2.18 -1.15; Si 1.79 -2.55 -1.17; Ti 2.50 -1.64 1.56; N 1.55 2.21 2.02; N 2.00 2.38 -1.34"}, "total_energies_over_the_lowest_site's_on_the_searches'_settings_eV": {"an_even_sample_of_the_places": [["1 N, 4 Ti", 2.25], ["4 Ti", 2.62], ["1 Si, 3 Ti", 2.5], ["6 Ti", 3.2], ["1 N, 1 Si, 3 Ti", 4.31], ["1 N, 1 Si, 4 Ti", 4.47], ["1 N, 4 Ti", 5.33], ["1 N, 1 Si, 2 Ti", 5.65], ["1 N, 6 Ti", 6.38], ["1 N, 5 Ti", 7.25]], "one_period_of_the_chain": [{"from": "1 Si, 5 Ti", "site_eV": 2.42, "jump_Å": 3.7, "through": "3 Ti", "converged_saddle_eV": 3.37}, {"from": "2 N, 1 Si, 4 Ti", "site_eV": 2.13, "jump_Å": 0.1, "through": "1 N, 1 Si, 4 Ti", "top_eV": 2.22}, {"from": "2 N, 1 Si, 4 Ti", "site_eV": 2.27, "jump_Å": 3.0, "through": "1 Si, 2 Ti", "top_eV": 3.39}, {"from": "5 Ti", "site_eV": 1.1, "jump_Å": 0.0, "through": "5 Ti", "top_eV": 1.07}, {"from": "1 N, 5 Ti", "site_eV": 0.91, "jump_Å": 2.7, "through": "4 Ti", "top_eV": 2.81}, {"from": "1 Si, 4 Ti", "site_eV": 2.0, "jump_Å": 1.2, "through": "4 Ti", "rough_path's_top_eV": 2.41}, {"from": "1 Si, 4 Ti", "site_eV": 1.0, "jump_Å": 2.4, "through": "1 Si, 2 Ti", "rough_path's_top_eV": 3.33}, {"from": "1 Si, 4 Ti", "site_eV": 2.11, "jump_Å": 0.2, "through": "1 Si, 5 Ti", "rough_path's_top_eV": 2.69}]}}}}, "doubts": ["Some of these results are doubtful; see the notes after them."], "notes_on_the_results": {"doubts": ["In cell 1, some or all of the glass's moves at the lowest site lead, without the guest, to a state 0.17 eV lower in r²SCAN. That energy counts from the lower glass, and the values that rest on it are unsure by as much.", "In cell 1, at the lowest site one of the host's N atoms has moved 3.1 Å, to another place. The search can miss lower sites of that sort, and the way to this one wasn't calculated.", "In cell 1, the motion across the highest saddle is chiefly that of the host's atoms, so the guest's own vibrations give a poor prefactor.", "In cell 2, the guest at another site set off a fall of the glass's own, of 0.39 eV in r²SCAN on the searches' settings, so this cell isn't fully settled. Counted from that lower glass, the site was less deep. That glass's own saddles weren't calculated, so the activation energies are unsure by about as much as the fall.", "In cell 2, at the lowest site one of the host's Si atoms has moved 3.0 Å, to another place. The search can miss lower sites of that sort, and the way to this one wasn't calculated.", "In cell 3, at the lowest site one of the host's N atoms has moved 2.3 Å, to another place. The search can miss lower sites of that sort, and the way to this one wasn't calculated."]}, "run_times": ["r²SCAN relaxation of the glass alone, in VASP, 3 runs (120 atoms): 593 to 1,200 s each on 16 vCPUs (AMD EPYC, Intel Xeon).", "a map of the guest's sites and hops on the learned potential PET-MAD-S 1.6, 3 runs (121 atoms): 5,672 to 6,562 s each on 32 vCPUs (AMD EPYC, Intel Xeon).", "r²SCAN single points, relaxations and vibrations at the guest's sites, in VASP, 7 runs (121 atoms): 625 to 9,895 s each on 32 vCPUs (AMD EPYC, Intel Xeon).", "final r²SCAN single point without spin, in VASP, 11 runs (120 to 121 atoms): 968 to 1,909 s each on 32 vCPUs (AMD EPYC, Intel Xeon).", "final r²SCAN single point with spin, in VASP, 4 runs (120 atoms): 2,055 to 3,253 s each on 32 vCPUs (AMD EPYC, Intel Xeon).", "r²SCAN single points with and without spin, in VASP, 8 runs (120 to 121 atoms): 606 to 1,301 s each on 16 vCPUs (AMD EPYC, Intel Xeon).", "final PBEsol single point without spin, in VASP, 11 runs (120 to 121 atoms): 375 to 745 s each on 32 vCPUs (AMD EPYC, Intel Xeon).", "final RPBE single point without spin, in VASP, 11 runs (120 to 121 atoms): 399 to 697 s each on 32 vCPUs (AMD EPYC, Intel Xeon).", "r²SCAN relaxation of the glass with its guest taken out, in VASP, 26 runs (120 atoms): 815 to 2,898 s each on 16 vCPUs (AMD EPYC, Intel Xeon).", "r²SCAN single points, saddles and vibrations along the guest's chains of hops, in VASP, 3 runs (121 atoms): 7,837 to 21,065 s each on 32 vCPUs (AMD EPYC, Intel Xeon).", "the guest in the host's atoms' places, on the learned potential PET-MAD-S 1.6, 3 runs (121 atoms): 2,177 to 2,773 s each on 32 vCPUs (Intel Xeon).", "r²SCAN single points of the guest's gas or crystal, in VASP (2 atoms): 491 s on 16 vCPUs (AMD EPYC).", "PBEsol single points of the guest's gas or crystal, in VASP (2 atoms): 411 s on 16 vCPUs (AMD EPYC).", "RPBE single points of the guest's gas or crystal, in VASP (2 atoms): 429 s on 16 vCPUs (AMD EPYC)."]}